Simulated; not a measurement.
{"formula": "SrCaZn2F8", "space_group": "I-4", "property": "lattice thermal conductivity", "of": {"temperature_K": 600}, "method": {"name": "the phonons' Boltzmann equation with three-phonon, four-phonon and isotope scattering, and wave-like tunnelling between branches, on forces from r²SCAN", "program": "The DFT code, phono3py 4.13 and FourPhonon 1.3, with our own scripts for the force constants", "known_error": "In our tests near 300 K, some in PBEsol, crystals that were too anharmonic for this method or had imaginary modes came out at 0.3 to 4 times the measured value."}, "notes": ["Sr and Ca are ordered here on sites with like surroundings, over which a real sample may mix them at random. The conductivity is the ordered model's. Scattering by disorder is left out, so the disordered alloy's may be several times lower, above all where it mixes unlike masses.", "An element's sites are numbered in the order in which the structure lists them.", "Wavevectors q are in the reciprocal axes of the conventional cell.", "The remaining notes are on the crystal's structure and ground state.", "The gap of a halide in r²SCAN is typically 25 to 35% too narrow, by our tests."], "caution": "Some of these results are doubtful; see the notes after them.", "values": {"conductivity_W_per_m_K": null}, "structure": {"cell": {"a": 5.352, "c": 11.311}, "sites": [["Sr", "2a", 0, 0, 0], ["Ca", "2c", 0, 0.5, 0.25], ["Zn", "2b", 0, 0, 0.5], ["Zn", "2d", 0, 0.5, 0.75], ["F", "8g", 0.1619, 0.258, 0.4096], ["F", "8g", 0.1804, 0.756, 0.8332]], "relaxed_in": "r²SCAN", "starting_structure": "a calculated one from the Alexandria database"}, "ground_state": {"method": "r²SCAN", "program": "dft", "energy_above_hull_meV_per_atom": 20, "magnetic_order": "none"}, "notes_on_the_results": {"notes": ["The conductivity isn't settled, since in displacements as large as thermal motion's at 600 K the cubic forces are 34.9% of the harmonic ones, and we trust force constants of the lattice at rest only up to 30%. The fitted force constants give no imaginary phonon.", "Its phonons' widths are on average 15.8% of their frequencies, counting none as over 100%, where we trust this perturbation theory only up to 8%. Without four-phonon scattering, whose calculated rates are unsure once they are so high, the mean width would be 10.3%. The solution itself came to 1.10 W/(m K), as a mean over directions. That and the figures below may be far off, and count as no values. In our tests, crystals that were too anharmonic mostly came out at 0.4 to 0.9 times their measured conductivities, but CuI at 4 times. The force constants were fitted to the forces in 118 randomly displaced supercells, with Born charges found by perturbation theory with r²SCAN.", "By direction, the solution came to 1.16 W/(m K) in the plane of a and b, and 0.99 along c.", "The heat capacity is 2.96 MJ/(m³ K). In displacements as large as classical thermal motion's, the cubic forces are 35% of the harmonic ones. The strongest bonds set that figure, which says little of a loosely held atom. Over all the modes, most of which carry little heat, the phonons' widths are on average 15.8% of their frequencies, and would be 10.3% without four-phonon scattering. Four-phonon collisions make 37% of the scattering of those that carry the heat.", "Half of the heat is carried by phonons below 49 cm⁻¹, and nine tenths below 232, in a spectrum that reaches 511 and whose widest gap runs from 364 to 394. Half is carried by free paths of over 1.6 nm, in modes that hold 1.2% of the heat capacity. Half is carried by phonons that are faster than 2.3 km/s, and half by those that live longer than 0.69 ps. These medians follow whichever modes still carry the heat, so more scattering can raise them.", "By frequency, in steps of 50 cm⁻¹ from zero, the shares of the heat are 51, 21, 10, 5, 4, 3 and 2%, with 3% above 350. By branch, counted from the lowest at each wavevector, the first 6 carry 20, 23, 21, 3, 3 and 3%, and the other 30 together 27%.", "These are the 8 modes with the largest shares of the heat on this mesh of 810 wavevectors, each with its number of equivalent wavevectors, its frequency, speed and lifetime, and their joint share: branch 3 at q = (1/9, 0, 0), ×4, 36 cm⁻¹, 5.2 km/s, 3.6 ps, 6.0%; branch 3 at q = (0, 0, 1/5), ×2, 29 cm⁻¹, 4.8 km/s, 7.4 ps, 4.3%; branch 2 at q = (1/9, 0, 1/5), ×8, 25 cm⁻¹, 2.7 km/s, 5.2 ps, 3.8%; branch 3 at q = (1/9, 0, 1/5), ×8, 44 cm⁻¹, 4.7 km/s, 1.7 ps, 3.6%; branch 2 at q = (1/9, 0, 0), ×4, 16 cm⁻¹, 2.4 km/s, 6.5 ps, 2.3%; branch 2 at q = (1/9, 1/9, 1/5), ×8, 30 cm⁻¹, 2.5 km/s, 3.3 ps, 2.0%; branch 1 at q = (1/9, 0, 0), ×4, 11 cm⁻¹, 3.7 km/s, 2.1 ps, 1.8%; branch 2 at q = (1/9, 1/9, 0), ×4, 24 cm⁻¹, 2.6 km/s, 4.2 ps, 1.6%. The modes nearest Γ also stand for the longer waves that the mesh misses, so their shares, and those of the lowest frequencies, depend on the mesh. The four-phonon rates are sampled at random, so the lifetime and share of a mode that is scattered mostly that way can be far off.", "It would be 26% higher without four-phonon scattering, the same with one isotope of each element, and the same by relaxation times, which treat every collision as resisting the flow. Tunnelling between modes gives 64% of it, or 0.70 W/(m K), which is left out of the shares of the heat above. Our own correction for the longest sound waves, which phono3py's mesh samples poorly, gives 4% of the conductivity. In grains of 100 nm, whose walls scatter every phonon, it is 1.08 W/(m K), or 98% as much. That includes 0.70 W/(m K) of tunnelling, which was calculated again with the walls' scattering added to the modes' widths. Of the heat in those grains, tunnelling aside, half is carried below 51 cm⁻¹ and nine tenths below 237, and the lowest three branches carry 61%. With tunnelling, the conductivity within such a grain is 1.14 W/(m K) along a, 1.14 along b and 0.96 along c. Tunnelling isn't calculated again for the mean values without four-phonon scattering and with one isotope of each element, but is held at 0.70 W/(m K).", "By the fitted force constants, the lowest optical mode at Γ is 73 cm⁻¹, moving the atoms mostly perpendicular to c, with 83% of its kinetic energy on F (53% on F1 and 30% on F2) and 12% on Zn; and the lowest mode of the waves that double the cell, at q = (1/2, 0, 1/2), is 33 cm⁻¹, with 46% of its kinetic energy on F (27% on F1 and 19% on F2), 37% on Zn (19% on Zn2 and 18% on Zn1) and 11% on Sr. Under 40 cm⁻¹ the fit can be off by tens of cm⁻¹, and can hide a weak instability. A mode can be low because its atoms are heavy, so these shares needn't show which atom is held most loosely.", "At 600 K its phonons are strongly damped. Heat then also shifts their frequencies, which is left out, and can change the value by a third or more.", "A separate calculation of its harmonic spectrum, by frozen waves, found no imaginary mode at its own wavevectors."]}, "run_times": {"this_property": ["Drawing of randomly displaced supercells: 2 s on 4 vCPUs (Intel Xeon).", "r²SCAN single point, 98 runs: from 7 s (36 atoms, 4 k-points) to 26 s (48 atoms, 2×2×2 k-mesh) on 4 vCPUs (AMD EPYC), summing to 30 min.", "r²SCAN single point, 24 runs: from 5 s (60 atoms, 6 k-points) to 14 s (60 atoms, 12 k-points) on 16 vCPUs, summing to 3.6 min.", "r²SCAN DFPT permittivity and Born charges with their ground state (12 atoms, 75 k-points, further k-points of its own for the field's response): 9 s on 16 vCPUs (AMD EPYC).", "phono3py and FourPhonon, phonon Boltzmann transport with three-phonon scattering and randomly sampled four-phonon processes, after a fit of force constants to given forces (12 atoms, 810 three-phonon q-points): 4.1 min on 16 vCPUs (Intel Xeon).", "Together these used 4.1 vCPU-hours."]}}